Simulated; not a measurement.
{"formula": "Cu2ZnSiTe4", "space_group": "I-42m", "property": "point defect", "of": {"defect": "Zn vacancy"}, "method": {"name": "r²SCAN+rVV10 supercell at one k-point, searched from several starting structures in PBEsol, corrected for its size, and set against HSE06's band edges, with the energies of the states that are stable or nearly so from a larger supercell of 128 atoms", "program": "VASP 6.6.1, with our DFT code for the band edges and the permittivity, and pydefect 0.10.1 for the correction", "known_error": "This sort of defect wasn't checked systematically, but donors' levels deeper than 0.1 eV were 0.4 eV from measured ones on average, and anion vacancies' 0.6 eV; formation energies were 0.5 eV off for Schottky and Frenkel pairs, nearly all in halides, and a like calculation of neutral oxygen vacancies was 0.8 eV off; those tests had no larger supercell."}, "notes": ["Charges from +2 to −2 were calculated, in a supercell of 48 atoms whose images lie 11.1 Å apart. There, at one mean-value k-point, away from Γ, VASP relaxed nine defect structures with PBEsol, and then, with r²SCAN+rVV10, the best at each charge that the defect held. A relaxation stops, often at its first step in the second functional, once it is predicted to gain under 4 meV more in the first or 8 meV in the second, and that gain is counted. One that runs out of steps may have up to 50 meV left. The size correction (after Kumagai and Oba) uses a static permittivity of 12.6 to 12.7 by axis.", "At a charge of 0 or above, the vacancy's holes can bond the anions around it in many ways. So further starting structures brought those anions together, or moved one towards the empty site. The most promising new structures, if any, were also relaxed in r²SCAN+rVV10, and count where it finds them clearly lower. A still lower one isn't ruled out.", "The remaining notes are on the crystal's structure and ground state.", "r²SCAN+rVV10 puts Cu's and Ag's filled d levels too high, so such a compound's gap is typically 0.6 to 1.1 eV too narrow, and can close.", "With spin–orbit coupling a gap in r²SCAN+rVV10 is usually too narrow, so it needn't be nearer the real one than the gap without."], "caution": "Some of these results are doubtful; see the notes after them.", "structure": {"cell": {"a": 5.947, "c": 11.842}, "sites": [["Cu", "4d", 0, 0.5, 0.25], ["Zn", "2a", 0, 0, 0], ["Si", "2b", 0, 0, 0.5], ["Te", "8i", 0.2422, 0.2422, 0.3703]], "relaxed_in": "r²SCAN+rVV10", "starting_structure": "a calculated one from the Materials Project"}, "values": {"host_band_gap_eV": 1.03, "stable_charges": [0, -1, -2], "further_charges_may_be_stable": true, "transition_levels": [{"charges": "0/-1", "above_valence_band_eV": 0.04, "below_conduction_band_eV": 0.99, "kind": "shallow acceptor"}, {"charges": "-1/-2", "above_valence_band_eV": 0.16, "below_conduction_band_eV": 0.87, "kind": "shallow acceptor"}], "formation_energy_with_fermi_level_at_valence_band_top_eV": {"0": 1.1, "-1": 1.14, "-2": 1.29}, "formation_energy_with_fermi_level_in_mid_gap_eV": 0.26, "growth_for_these_energies": {"favours_the_defect": "most", "chemical_potentials_from_elements_at_0_K_eV": {"Zn": -0.92}, "in_equilibrium_with": ["the phases into which the crystal would decompose, in its place", "solid Cu₄Si from our own calculations", "solid Si₂Te₃ from our own calculations", "solid ZnTe from the Materials Project", "solid Cu₃SiTe₄ from Alexandria"]}}, "ground_state": {"method": "r²SCAN+rVV10", "program": "our DFT code", "energy_above_hull_meV_per_atom": 11, "magnetic_order": "none"}, "notes_on_the_results": {"notes": ["Aligned by the mean electrostatic potential, HSE06's valence-band top lies 0.42 eV below r²SCAN+rVV10's, and its conduction-band bottom 0.11 eV above r²SCAN+rVV10's, whose gap is 0.50 eV with the supercell's settings. These values leave out spin–orbit coupling, which narrows the ground state's gap by 0.17 eV. Unless it is said below, a deep level stays put while those edges move, so its depth changes by that edge's shift.", "With r²SCAN+rVV10, VASP also relaxed the states that are stable or nearly so in a larger supercell, of 128 atoms whose images lie 16.8 Å apart, and corrected them likewise. That changed their energies by −0.01 eV at −2. The results include those changes, while the structures and any other state's energy are the first cell's. Counting from the valence-band top, the first cell alone gave (0/−1) shallow, about 0.039 eV from the valence-band top by a hydrogen-like model; (−1/−2) shallow, about 0.16 eV from the valence-band top by a hydrogen-like model.", "The level (0/−1) is shallow: no deeper state of its hole was found by a search that began in PBEsol, and a hydrogen-like model with a calculated band mass of 0.46 free-electron masses binds it by roughly 0.039 eV. The level (−1/−2) is shallow: no deeper state of its hole was found by a search that began in PBEsol, and a hydrogen-like model with a calculated band mass of 0.46 free-electron masses binds it by roughly 0.16 eV.", "At a charge of −2, its 4 nearest Te (at first 2.66 Å away) move about 0.15 Å inwards.", "These energies put the crystal 11 meV per atom above its competing phases of other formulas, which is within the functional's error, so it is taken as level with them, which narrows the chemical potentials' range or fixes them.", "With the Fermi level at the conduction-band bottom, Cu on Zn's site and a distant vacancy of Cu together cost 0.5 eV less, so there this vacancy may turn into such a pair.", "With the Fermi level less than 0.38 eV below the conduction-band bottom its energy is below zero, so it would form until it had pushed the Fermi level back."]}, "run_times": {"this_property": ["Our DFT code, r²SCAN single point, 2 runs (8 atoms): 11 s (200 k-points) and 14 s (75 k-points) on 4 vCPUs (Intel Xeon).", "Our DFT code, r²SCAN single point with band energies, 3 runs (8 atoms): from 9 s (5×5×5 k-mesh, bands at 4 k-points) to 24 s (147 k-points, bands at 70 k-points) on 4 vCPUs (Intel Xeon 6975P-C), summing to 44 s.", "Our DFT code, HSE06 single point with band energies (8 atoms, 75 k-points, bands at 3 k-points): 61 s on 16 vCPUs (AMD EPYC).", "Our DFT code, r²SCAN DFPT Γ-point phonons, permittivity and Born charges with their ground state (8 atoms, 200 k-points, further k-points of its own for the field's response): 5.5 min on 4 vCPUs (Intel Xeon Platinum 8488C).", "pydefect, finite-size charge corrections, 6 runs: 2 s each on 4 vCPUs, summing to 12 s.", "Its runs, timed or not, include those on the perfect crystal, and any on an element, but not those behind its hull of competing phases."]}}